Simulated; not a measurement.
{"formula": "SbCl3", "space_group": "Pnma", "property": "refractive index and optical absorption", "method": {"name": "r²SCAN+rVV10 by independent particles, moved to HSE06's gap, without excitons, local fields, phonons or spin–orbit coupling", "program": "dft", "known_error": "In our tests on three crystals of molecules or rare-gas atoms the refractive index was 6 to 9% too high, partly because their relaxed cells are denser than the measured ones."}, "notes": ["Local fields, which are strong in a molecule or a molecular ion, would lower the index most along its bonds, and can halve the birefringence. If p, d or f levels of Sb form a band edge, spin–orbit coupling mixes them, which can shrink the spread between polarisations.", "The onsets rest on HSE06's gap, which is too narrow in such crystals, and leave out excitons, which lower a real edge and so take back much of that error, or reverse it. In our two tests, that gap lay 0.3 and 0.4 eV above the measured edge of absorption.", "The remaining notes are on the crystal's structure and ground state.", "In a crystal of molecules, the gap in r²SCAN+rVV10 was typically 35 to 45% narrower than by G₀W₀ in our tests."], "caution": "Some of these results are doubtful; see the notes after them.", "structure": {"cell": {"a": 7.929, "b": 9.096, "c": 6.262}, "sites": [["Sb", "4c", 0.0197, 0.25, 0.0205], ["Cl", "4c", 0.4377, 0.25, 0.8438], ["Cl", "8d", 0.1792, 0.5652, 0.8687]], "relaxed_in": "r²SCAN+rVV10", "starting_structure": "a calculated one from the Materials Project"}, "values": {"refractive_index_at_long_wavelengths": 2.01, "electronic_permittivity": 4.02, "refractive_index_at_589_nm": 2.07, "refractive_index_at_589_nm_by_polarisation": {"along a": 2.01, "along b": 2.14, "along c": 2.07}, "birefringence_at_long_wavelengths": 0.109, "birefringence_at_589_nm": 0.128, "abbe_number": 21, "onset_of_direct_absorption_at_1_per_μm_eV": 4.58, "onset_above_band_gap_eV": 0.07, "onset_of_direct_absorption_at_10_per_μm_eV": 4.84, "direct_absorption_at_589_nm_per_μm": 0, "efficiency_of_an_ideal_solar_cell_0.5_μm_thick_by_direct_absorption_percent": 0.0}, "ground_state": {"method": "r²SCAN+rVV10", "program": "dft", "energy_above_hull_meV_per_atom": 0, "magnetic_order": "none"}, "notes_on_the_results": {"notes": ["Every transition is moved up by 0.61 eV, which makes the least direct gap 4.56 eV, as in HSE06. The band gap in HSE06 is 4.51 eV, and without phonons nothing is absorbed between the two.", "The transition across r²SCAN+rVV10's least direct gap, at Γ, is allowed: its Kane energy 2|p|²/m is 1.13 eV, as a mean over polarisations (0.00 along a, 0.00 along b and 3.4 along c).", "Some polarisation reaches 1 per μm at 4.56 eV, and at 4.71 eV all of them do, a spread of 0.15 eV. By axis, it is first reached at 4.71 eV along a, 4.69 eV along b and 4.56 eV along c.", "Up to 12 eV, the mean ε₂, smoothed by 0.1 eV, has peaks of 6.6 at 5.9 eV, 3.6 at 8.3 eV and 4.1 at 10.9 eV.", "Spin–orbit coupling, which is left out, narrows the least direct gap by 0.07 eV, and may move the onsets by as much."]}, "run_times": {"this_property": ["HSE06 single point with band energies (16 atoms, 12 k-points, bands at 8 k-points): 19 s on 16 vCPUs (Intel Xeon).", "r²SCAN+rVV10 single point with independent-particle optics (16 atoms, 54 k-points, 153 bands, k·p interpolation between the k-points): 2.1 min on 4 vCPUs (Intel Xeon).", "r²SCAN+rVV10 single point with independent-particle optics (16 atoms, 54 k-points, 1 k-point for the optics, 40 empty bands): 86 s on 4 vCPUs (Intel Xeon).", "Together these used 19 vCPU-minutes."]}}